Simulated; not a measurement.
{"formula": "BaSrAgZn", "space_group": "Amm2", "property": "plasma frequency and Fermi velocity", "method": {"name": "r²SCAN", "program": "The DFT code and BoltzTraP2 26.3.1", "known_error": "In our tests on 28 metals, its plasma frequencies missed the measured ones by 13% in the median and were mostly too high, most of all in the magnets Fe and FeSn, at 1.7 and 2.6 times the measured."}, "notes": ["BoltzTraP2 interpolated the bands from 268 irreducible k-points. The sums over the Fermi surface are at 300 K, without spin–orbit coupling. The plasma frequency is Drude's, unscreened. All electrons are taken to have one mean free path λ, which isn't calculated. Correlations that make electrons heavier are left out."], "structure": {"cell": {"a": 4.699, "b": 4.708, "c": 12.332}, "sites": [["Ba", "2a", 0, 0, 0], ["Sr", "2b", 0.5, 0, 0.2819], ["Ag", "2a", 0, 0, 0.7054], ["Zn", "2b", 0.5, 0, 0.5908]], "relaxed_in": "r²SCAN", "starting_structure": "a calculated one from the Alexandria database"}, "values": {"plasma_frequency_eV": 3.3, "rms_fermi_velocity_1e5_m_per_s": 4.21, "resistivity_times_mean_free_path_1e-16_ohm_m2": 21.5, "lowest_plasma_frequency_eV": 2.34, "highest_plasma_frequency_eV": 3.83, "resistivity_times_mean_free_path_along_best_axis_1e-16_ohm_m2": 16.7, "resistivity_times_mean_free_path_along_worst_axis_1e-16_ohm_m2": 39.0}, "ground_state": {"method": "r²SCAN", "program": "dft", "energy_above_hull_meV_per_atom": 22, "magnetic_order": "none"}, "notes_on_the_results": {"notes": ["The plasma frequency is 3.83 eV along a, 3.53 along b and 2.34 along c, with a root mean square of 3.30. On their own k-mesh, these sums have 0.80 states per eV and atom at the Fermi level.", "The resistivity times λ is 16.7 × 10⁻¹⁶ Ω m² along a, 18.4 along b and 39.0 along c, with a harmonic mean of 21.5."]}, "run_times": {"this_property": ["r²SCAN single point with band energies, 3 runs (4 atoms, 420 k-points): from 23 s (bands at 106 k-points) to 30 s (bands at 320 k-points) on 4 vCPUs (AMD EPYC), summing to 77 s.", "BoltzTraP2, band interpolation and Boltzmann transport, 2 runs (4 atoms, 4 bands): 4 s (106 irreducible k-points) and 4 s (268 irreducible k-points) on 4 vCPUs (AMD EPYC).", "Together these used 5.7 vCPU-minutes."]}}